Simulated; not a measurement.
{"formula": "Ca2Cr2O7", "space_group": "C2/m", "property": "orbital make-up of the electronic states", "method": {"name": "r²SCAN+U (U = 1 eV on Cr), with Löwdin's projections of the states", "program": "our DFT code", "known_error": "In our tests on eleven compounds of Cr to Ni, VASP's U, which acts on other orbitals than our DFT code's, gave the d states 1 to 9 points more of the valence edge, in one made the lowest empty state another band's, and moved the d states' centre up by up to 0.4 eV and the anion's p down by up to 0.6 in the five where those were compared, while another choice of orbitals often changes a share by 10 to 60% of itself."}, "notes": ["Our DFT code projects the states on free atoms' orbitals, made orthogonal by Löwdin's method, and our own script averages over energy, so counts and shares are approximate.", "A shell's centre is the mean energy of the middle 80% of its filled states, over all its element's atoms, and its marks are the means around their 10% and 90% points. Its count includes its share of the bonds, so a formally empty shell has one too.", "What a shell has below the lowest energy that is counted, as in the 2s bands of N, O and F, is left out, so its count can be short.", "Energies are from the valence-band top, and states are counted down to −12 eV. A shell may have gaps between its marks, so its centre is a mean and needn't be a level. Weight in a distant band can pull a mark far out, and the centre too.", "The U lowers the filled states of the shell that it acts on and raises the empty ones, so these figures depend on its size.", "The shares of the highest filled and the lowest empty state are means over any states that are degenerate with them. Those within 0.3 eV can differ, since a flatter band nearby can outweigh that state.", "The rest of the states lies in shells that aren't named, such as most elements' outer s, or in no orbital, as between the atoms. Most metals' empty p shells aren't projected on, so their neighbours' counts and shares take in part of that weight.", "The empty d shell of Ca is projected on for the shares, and not for the counts.", "The d shell of Ca is wide enough to take in part of the neighbours' states, so its weight in the filled states can be too high.", "The remaining notes are on the crystal's structure and ground state.", "r²SCAN+U can choose the wrong magnetic order, or give one to a crystal that really has none."], "caution": "The crystal's structure or ground state is in some doubt; see the notes after the results.", "structure": {"cell": {"a": 7.112, "b": 9.314, "c": 4.917, "beta": 101.72}, "sites": [["Ca", "4g", 0, 0.3068, 0], ["Cr", "4i", 0.2229, 0, 0.4102], ["O", "2c", 0, 0, 0.5], ["O", "4i", 0.3817, 0, 0.7135], ["O", "8j", 0.2365, 0.1493, 0.2227]], "relaxed_in": "r²SCAN+U (U = 1 eV on Cr)", "starting_structure": "a calculated one from the Alexandria database"}, "values": {"filled_shells": {"Cr 3d": {"electrons_per_atom": 3.9, "centre_eV": -4.84, "lower_mark_eV": -6.2, "upper_mark_eV": -1.1}, "O 2p": {"electrons_per_atom": 4.9, "centre_eV": -3.89, "lower_mark_eV": -5.7, "upper_mark_eV": -2.3}}, "shares_within_0.3_eV_of_the_valence_band_top_percent": {"Cr 3d": 50, "O 2p": 43, "Ca 3d": 3, "the rest": 4}, "shares_within_0.3_eV_of_the_conduction_band_bottom_percent": {"Cr 3d": 50, "O 2p": 42, "Ca 3d": 3, "the rest": 6}, "shares_of_the_highest_filled_state_percent": {"Cr 3d": 49, "O 2p": 45, "Ca 3d": 3, "the rest": 3}, "shares_of_the_lowest_empty_state_percent": {"Cr 3d": 52, "O 2p": 37, "Ca 3d": 4, "the rest": 7}}, "ground_state": {"method": "r²SCAN+U", "program": "our DFT code", "energy_above_hull_meV_per_atom": 91, "magnetic_order": "antiferromagnetic"}, "notes_on_the_results": {"notes": ["The remaining notes are on the crystal's structure and ground state.", "Another structure of this formula, one built by analogy with a form of Ca₂V₂O₇, in space group P-1, lies 36 meV per atom below the crystal.", "In its magnetic order, a distortion shifts atoms by up to 0.01 Å, which is averaged out in the structure that is given.", "The electrons with a U may settle in several states, and this is the lowest that a search found in this cell.", "In our tests on oxides of tetravalent or pentavalent Cr, so narrow a gap in r²SCAN with a U was typically a quarter of HSE06's. So it may be several times too narrow, though the only one that we could set against measurement was too wide."]}, "run_times": {"this_property": ["Our DFT code, r²SCAN+U single point with density of states, 2 runs (22 atoms, 5×5×5 k-mesh, 9×9×9 k-mesh for the density of states, spin-polarised): 2.1 to 2.2 min each on 16 vCPUs (AMD EPYC).", "Of these, the runs added for the analysis of the shells (methods run: r²SCAN+U) used 33 vCPU-minutes.", "Of these, the runs added for the analysis of the band edges (methods run: r²SCAN+U) used 35 vCPU-minutes.", "A calculation may also rest on runs that weren't added for it."]}}